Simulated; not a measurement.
{"conductor": "Mo (bcc)", "grain_boundary": "asymmetric 61.9° boundary (1 -5 5)/(-7 -1 1) (Σ17)", "guest": "O", "series": ["One O atom in each repeat of the asymmetric 61.9° boundary (1 -5 5)/(-7 -1 1) (Σ17) of Mo (bcc)"], "method_of_the_energies": "Plane-wave PAW DFT in our DFT code, at 0 K, without vibrations or spin–orbit coupling. The periodic cell has 276 atoms, and two boundaries about 15 Å apart, which an inversion makes alike. r²SCAN relaxed its atoms (to 0.015 eV/Å, on a coarser mesh, and without the program's test for saddles) and its third vector. The energies are single points on a mesh of 14 k-points in the whole zone, in a single layer along the normal, with a Gaussian smearing of 0.15 eV extrapolated to none, and with the search for lower electronic states on. Those in PBEsol and RPBE are on r²SCAN's structures, scaled evenly to each method's own bulk volume. The plane waves fade out smoothly around 540 eV in r²SCAN, 510 eV in PBEsol and 510 eV in RPBE. The segregation energy is the cost of moving the guest to the boundary from the perfect crystal, so a negative one favours the boundary. In the perfect crystal the guest has the lowest of 3 forms that r²SCAN relaxed, in holes that a learned potential proposed or in an atom's place. That cell is fixed, and has 144 sites and 64 k-points. Any of the host's atoms that are gained or lost count at the bulk's energy. The clean boundary has the same cutoffs and k-points.", "method_of_the_resistance": "Landauer transmission at zero bias between two semi-infinite perfect crystals, from plane-wave PAW DFT in our DFT code, in r²SCAN, PBEsol and LAK (the meta-GGA of Lebeda, Aschebrock and Kümmel), all on one structure. The junction's potential comes from a slab of 411 atoms, with about 15 Å or more of each crystal, k-points that span 38 Å or more, a Gaussian smearing of 0.1 eV and no search for lower electronic states. Each crystal's potential comes from a bulk run of its own. The plane waves fade out smoothly around 540 eV in r²SCAN, 510 eV in PBEsol and 570 eV in LAK. The conductance per area, G, is averaged over the electrons' energies at 300 K, with the atoms at rest, and is summed over 38 inequivalent k-points in r²SCAN, on a fixed mesh of 12×6. With G₁ and G₂ the perfect crystals' ballistic conductances, the specific resistance is 1/G − (1/G₁ + 1/G₂)/2, a formula that takes the arriving electrons' directions to be randomised. 1 fΩ m² is 10⁻¹⁵ Ω m². The junction is one boundary of the periodic cell, cut midway to the next on each side, and not relaxed again. The program's second, refined self-consistent run was left out.", "structure_found_by": "The clean boundary is the lowest that r²SCAN relaxed after a search on learned potentials. The learned potential PET-MAD relaxed one O atom in each of 236 of the boundary's holes, which gave 60 unlike sites that lie within 4 Å of its plane and beside a disturbed atom. This series takes that potential's three lowest, and others spread evenly over its ranks. This one was number 3 from the lowest, and r²SCAN relaxed it, with no annealing. The guests repeat with the cell.", "tests": "For three lone O and C atoms at such boundaries in Ru and Cu, finer meshes at the boundary changed the segregation energy by at most 0.025 eV (2.5%). A finer sum over k-points, with 15 Å of each crystal in place of 11, changed the added resistance by at most 3% of itself. Thicker grains weren't tested with a guest. Without one, grains about 1.7 times as thick changed the resistance by 7% in MoSi2, by 4% in Cu and by under 2% in seven other conductors. On 15 ordered grain boundaries in 11 conductors, 25 Å of each crystal in the slab changed the resistance by at most 0.5%. As a second code, SIESTA with TBtrans repeated 21 of our smaller general boundaries and faults in PBEsol, on the same structures and by the same formula. Of those, 9 had guests, and all were drawn at random. Our DFT code's whole resistance differed from SIESTA's by a median 0.9%, and by at most 19%.", "lab_check": "We found no usable measurement of what a known amount of an impurity adds to a boundary's resistance. On elemental metals' clean boundaries this method missed its lab check, as in earlier studies, since real polycrystals resisted up to several times as much. These energies haven't been compared with measurements.", "geometry": {"chosen": "At random, from the boundaries with unlike planes on the two sides that fit a small periodic cell, are turned by over 15° and lie over 10° from a symmetric one, leaving out those near Σ3 to Σ11. It stands for a general boundary, but isn't a draw from a real film's.", "lower grain": {"plane": "(1 -5 5)", "along_x": "[0 -1 -1]"}, "upper grain": {"plane": "(-7 -1 1)", "along_x": "[0 -1 -1]"}, "disorientation_deg": 61.9, "that_smallest_equivalent_rotation's_axis_from_the_boundary's_normal_deg": 37, "sigma": 17, "largest_strain_of_either_grain_in_the_plane_percent": 0.0, "r²SCAN_lattice_constants_A": [3.151, 3.151, 3.151]}, "doubts": ["Some of these results are doubtful; see the notes after them."], "guests_per_nm2": 0.71, "segregation_energy_eV": {"r²SCAN": -2.18, "PBEsol": -2.3, "RPBE": -2.14}, "resistance": {"r²SCAN": {"specific_resistance_fOhm_m2": 0.976, "conductance_per_fOhm_m2": 0.5532, "perfect_crystal's_ballistic_conductance_per_fOhm_m2": {"lower grain": 1.17, "upper grain": 1.24}, "percent_of_channels_reflected": {"lower grain": 52.7, "upper grain": 55.3}, "percent_that_must_reflect_for_want_of_a_channel_at_the_same_wavevector_of_this_cell": {"lower grain": 4.0, "upper grain": 9.0}, "change_in_the_resistance_on_every_other_k_point_percent": 0.3}, "PBEsol": {"specific_resistance_fOhm_m2": 0.938, "conductance_per_fOhm_m2": 0.5739, "perfect_crystal's_ballistic_conductance_per_fOhm_m2": {"lower grain": 1.21, "upper grain": 1.28}, "percent_of_channels_reflected": {"lower grain": 52.7, "upper grain": 55.0}, "percent_that_must_reflect_for_want_of_a_channel_at_the_same_wavevector_of_this_cell": {"lower grain": 4.0, "upper grain": 9.0}, "change_in_the_resistance_on_every_other_k_point_percent": 0.3}, "LAK": {"specific_resistance_fOhm_m2": 1.03, "conductance_per_fOhm_m2": 0.5292, "perfect_crystal's_ballistic_conductance_per_fOhm_m2": {"lower grain": 1.13, "upper grain": 1.2}, "percent_of_channels_reflected": {"lower grain": 53.2, "upper grain": 55.9}, "percent_that_must_reflect_for_want_of_a_channel_at_the_same_wavevector_of_this_cell": {"lower grain": 4.0, "upper grain": 10.0}, "change_in_the_resistance_on_every_other_k_point_percent": 0.9}}, "its_range_across_methods_as_percent_of_their_mean": 9.4, "resistivity_that_one_such_boundary_across_a_line_every_10_nm_would_add_uOhm_cm": {"r²SCAN": 9.76, "PBEsol": 9.38, "LAK": 10.3}, "the_clean_boundary": {"r²SCAN_energy_J_m2": 1.98, "specific_resistance_fOhm_m2": {"r²SCAN": 0.952, "PBEsol": 0.899, "LAK": 1.02}}, "added_resistance": {"fOhm_m2": {"r²SCAN": 0.024, "PBEsol": 0.039, "LAK": 0.006}, "as_percent_of_the_clean": {"r²SCAN": 2.5, "PBEsol": 4.4, "LAK": 0.6}, "agreement": "It's within our margin of 1.5% in some of the methods.", "fOhm_m2_on_every_other_k_point": {"r²SCAN": 0.025, "PBEsol": 0.045, "LAK": 0.0}}, "the_boundary": {"about": "In r²SCAN, against the perfect crystal with as many atoms. An atom is disturbed if its dozen or so nearest neighbours lie, as a root mean square, over 0.27 Å from their places on either side. Those counts, the distances and the holes are of the host's atoms alone. A guest's neighbours reach to 1.25 times its shortest bond to another element, allowing for the atoms' sizes.", "guests": [{"height_over_the_boundary's_plane_A": -2.1, "neighbours_A": [["Mo", 2.05], ["Mo", 2.09], ["Mo", 2.13], ["Mo", 2.25], ["Mo", 2.25]], "Voronoi_volume_A3": 12.1, "Bader_charge_e": -1.23}], "the_guest_in_the_bulk": {"sort": "an added atom", "neighbours_A": [["Mo", 1.94], ["Mo", 1.94], ["Mo", 2.12], ["Mo", 2.2], ["Mo", 2.28], ["Mo", 2.42]], "Voronoi_volume_A3": 9.8, "Bader_charge_e": -1.28}, "farthest_that_a_host_atom_moved_A": 1.13, "with_the_guests": {"repeat's_area_A2": 141.8, "excess_volume_A3_per_A2": 0.26, "disturbed_atoms_per_nm2": 33.1, "thickness_of_their_layer_A": 7.6, "change_in_pairs_within_3.8_A_per_nm2": {"Mo–Mo": -8.5}, "shortest_distances_A": {"Mo–Mo": {"here": 2.42, "in_the_bulk": 2.73}}, "roomiest_hole's_distance_to_its_atoms_A": {"here": 2.2, "in_the_bulk": 1.76}}, "clean": {"repeat's_area_A2": 141.8, "excess_volume_A3_per_A2": 0.24, "disturbed_atoms_per_nm2": 29.6, "thickness_of_their_layer_A": 5.2, "change_in_pairs_within_3.8_A_per_nm2": {"Mo–Mo": -5.6}, "shortest_distances_A": {"Mo–Mo": {"here": 2.39, "in_the_bulk": 2.73}}, "roomiest_hole's_distance_to_its_atoms_A": {"here": 2.19, "in_the_bulk": 1.76}}}, "structure": {"repeat_in_the_plane_A": [[8.9117, 0.0, 0.0], [2.2279, 15.9106, 0.0]], "lower_crystal": {"fills_the_heights_below_A": -0.11, "vectors_A": [[-4.4558, 0.0, 0.0], [-2.2279, -15.9106, 0.0], [2.2279, 1.5599, 0.2206]], "atoms_A": [["Mo", 7.798, 7.955, 0.0]]}, "atoms_between_A": [["Mo", 7.796, 7.955, 0.0], ["Mo", 3.344, 7.956, 0.0], ["Mo", 10.026, 9.516, 0.225], ["Mo", 5.569, 9.517, 0.229], ["Mo", 7.796, 11.075, 0.46], ["Mo", 3.344, 11.075, 0.46], ["Mo", 10.026, 12.628, 0.685], ["Mo", 5.569, 12.632, 0.686], ["Mo", 7.797, 14.187, 0.9], ["Mo", 3.341, 14.188, 0.901], ["Mo", 5.571, 15.754, 1.095], ["Mo", 10.025, 15.752, 1.097], ["Mo", 5.571, 1.41, 1.294], ["Mo", 1.115, 1.414, 1.297], ["Mo", 3.343, 2.98, 1.519], ["Mo", 7.796, 2.981, 1.521], ["Mo", 5.569, 4.542, 1.751], ["Mo", 1.113, 4.541, 1.758], ["Mo", 7.796, 6.087, 1.991], ["Mo", 3.343, 6.087, 1.992], ["Mo", 5.569, 7.638, 2.208], ["Mo", 1.114, 7.644, 2.211], ["Mo", 7.804, 9.212, 2.419], ["Mo", 3.335, 9.213, 2.419], ["Mo", 5.569, 10.752, 2.676], ["Mo", 10.026, 10.76, 2.677], ["Mo", 3.339, 12.311, 2.909], ["Mo", 7.799, 12.31, 2.909], ["Mo", 5.57, 13.856, 3.109], ["Mo", 10.025, 13.863, 3.11], ["Mo", 3.343, 15.432, 3.285], ["Mo", 7.797, 15.432, 3.288], ["Mo", 3.344, 1.103, 3.475], ["Mo", 7.797, 1.105, 3.476], ["Mo", 1.114, 2.684, 3.7], ["Mo", 5.569, 2.694, 3.71], ["Mo", 3.339, 4.251, 3.976], ["Mo", 7.799, 4.251, 3.976], ["Mo", 5.572, 5.83, 4.248], ["Mo", 1.114, 5.779, 4.267], ["Mo", 7.831, 7.343, 4.371], ["Mo", 3.307, 7.342, 4.374], ["Mo", 5.569, 8.884, 4.604], ["Mo", 10.025, 8.889, 4.636], ["Mo", 3.347, 10.463, 4.877], ["Mo", 7.792, 10.463, 4.878], ["Mo", 10.026, 12.005, 5.157], ["Mo", 5.569, 12.002, 5.16], ["Mo", 7.799, 13.557, 5.357], ["Mo", 3.341, 13.564, 5.357], ["Mo", 5.564, 15.119, 5.475], ["Mo", 10.031, 15.119, 5.475], ["Mo", 1.114, 0.795, 5.603], ["Mo", 5.57, 0.759, 5.609], ["Mo", 3.337, 2.382, 5.844], ["Mo", 7.801, 2.384, 5.846], ["Mo", 5.569, 3.828, 6.17], ["Mo", 1.112, 3.978, 6.18], ["O", 5.567, 5.876, 6.337], ["Mo", 7.785, 8.402, 6.623], ["Mo", 3.355, 8.404, 6.623], ["Mo", 3.373, 5.485, 6.649], ["Mo", 7.765, 5.484, 6.653], ["Mo", 1.114, 6.939, 6.908], ["Mo", 10.025, 10.038, 7.049], ["Mo", 5.569, 9.959, 7.067], ["Mo", 7.783, 11.69, 7.406], ["Mo", 3.354, 11.693, 7.408], ["Mo", 5.568, 13.338, 7.611], ["Mo", 10.024, 13.34, 7.617], ["Mo", 7.797, 14.929, 7.701], ["Mo", 3.343, 14.955, 7.715], ["Mo", 3.333, 0.573, 7.727], ["Mo", 7.807, 0.573, 7.73], ["Mo", 1.114, 2.005, 7.902], ["Mo", 5.568, 1.956, 7.921], ["Mo", 5.569, 7.188, 8.015], ["Mo", 3.3, 3.449, 8.382], ["Mo", 7.838, 3.45, 8.383], ["Mo", 1.113, 4.963, 8.852], ["Mo", 3.326, 9.251, 8.886], ["Mo", 7.812, 9.249, 8.886], ["Mo", 5.57, 4.604, 9.226], ["Mo", 10.024, 11.3, 9.31], ["Mo", 5.568, 11.308, 9.317], ["Mo", 7.834, 6.634, 9.498], ["Mo", 3.303, 6.633, 9.502], ["Mo", 3.337, 13.337, 9.672], ["Mo", 7.796, 13.337, 9.676], ["Mo", 5.57, 15.47, 9.988], ["Mo", 10.016, 15.471, 9.988], ["Mo", 10.025, 8.771, 10.227], ["Mo", 5.568, 8.822, 10.23], ["Mo", 1.108, 2.055, 10.399], ["Mo", 5.564, 2.036, 10.414], ["Mo", 3.337, 10.978, 10.773], ["Mo", 7.796, 10.98, 10.774], ["Mo", 3.332, 4.224, 10.845], ["Mo", 7.799, 4.224, 10.845], ["Mo", 5.565, 13.15, 11.158], ["Mo", 10.023, 13.147, 11.159], ["Mo", 5.565, 6.369, 11.214], ["Mo", 1.109, 6.347, 11.233], ["Mo", 3.337, 15.363, 11.46], ["Mo", 7.794, 15.356, 11.474], ["Mo", 3.329, 8.47, 11.791], ["Mo", 7.8, 8.47, 11.791], ["Mo", 3.331, 1.649, 11.84], ["Mo", 7.8, 1.648, 11.842], ["Mo", 10.021, 10.645, 12.293], ["Mo", 1.108, 3.86, 12.301], ["Mo", 5.565, 10.66, 12.303], ["Mo", 5.565, 3.858, 12.322], ["Mo", 3.331, 12.858, 12.72], ["Mo", 7.797, 12.859, 12.72], ["Mo", 3.339, 6.031, 12.764], ["Mo", 7.789, 6.031, 12.766], ["Mo", 10.02, 15.065, 13.069], ["Mo", 5.563, 15.063, 13.069], ["Mo", 5.564, 8.181, 13.287], ["Mo", 10.02, 8.176, 13.3], ["Mo", 1.108, 1.326, 13.431], ["Mo", 5.563, 1.332, 13.434], ["Mo", 7.792, 10.352, 13.803], ["Mo", 3.336, 10.353, 13.803], ["Mo", 7.792, 3.517, 13.864], ["Mo", 3.334, 3.517, 13.865], ["Mo", 5.564, 12.551, 14.22], ["Mo", 10.019, 12.553, 14.222], ["Mo", 5.564, 5.7, 14.344], ["Mo", 1.108, 5.701, 14.353], ["Mo", 3.335, 14.757, 14.573], ["Mo", 7.79, 14.76, 14.578], ["Mo", 7.791, 7.87, 14.871], ["Mo", 3.336, 7.869, 14.872], ["Mo", 3.333, 1.037, 14.946], ["Mo", 7.792, 1.036, 14.946], ["Mo", 10.019, 10.046, 15.346], ["Mo", 5.564, 10.043, 15.355]], "upper_crystal": {"fills_the_heights_above_A": 15.371, "vectors_A": [[-4.4558, 0.0, 0.0], [2.228, -15.9106, 0.0], [0.0, -6.8634, 0.2206]], "atoms_A": [["Mo", 10.019, 3.202, 15.481]]}}, "notes_on_the_results": {"doubts": ["The host has changed its form, which the added resistance includes. With the guests taken out again, r²SCAN relaxes it to 0.19 eV a repeat above the clean form, where it has 1.01 fΩ m² against the clean form's 0.952."]}, "run_times": ["relaxations of the guest in the boundary's holes, on the learned potential PET-MAD (276 atoms): 1,483 s on 32 vCPUs (AMD EPYC).", "r²SCAN relaxation of the boundary with its guest, in our DFT code (276 atoms): 28 s on one H200.", "r²SCAN single points of the grains' perfect crystals, in our DFT code (1 atoms): 9 s on one H200.", "r²SCAN relaxation of the clean boundary, in our DFT code (274 atoms): 12 s on one H200.", "relaxations of the guest in the perfect crystal's holes, on the learned potential PET-MAD (145 atoms): 72 s on 32 vCPUs (AMD EPYC).", "r²SCAN relaxation of the guest in the perfect crystal, in our DFT code, 3 runs (144 to 145 atoms): 22 to 33 s each on one H200.", "r²SCAN single point of the perfect supercell, in our DFT code, 2 runs (144 atoms): 8 to 79 s each on one H200.", "r²SCAN single point of the guest in the perfect crystal, in our DFT code (145 atoms): 90 s on one H200.", "PBEsol relaxation of the bulk, in our DFT code (1 atoms): 7 s on 16 vCPUs (AMD EPYC).", "PBEsol single point of the guest in the perfect crystal, in our DFT code (145 atoms): 57 s on one H200.", "PBEsol single point of the perfect supercell, in our DFT code (144 atoms): 38 s on one H200.", "RPBE relaxation of the bulk, in our DFT code (1 atoms): 9 s on 16 vCPUs (AMD EPYC).", "RPBE single point of the guest in the perfect crystal, in our DFT code (145 atoms): 58 s on one H200.", "RPBE single point of the perfect supercell, in our DFT code (144 atoms): 38 s on one H200.", "r²SCAN single point of the bicrystal with its guests, in our DFT code (276 atoms): 158 s on one H200.", "r²SCAN single points of the grains' perfect crystals, in our DFT code (1 atoms): 15 s on one H100.", "PBEsol single point of the bicrystal with its guests, in our DFT code (276 atoms): 80 s on one H200.", "PBEsol single points of the grains' perfect crystals, in our DFT code (1 atoms): 26 s on one H200.", "RPBE single point of the bicrystal with its guests, in our DFT code (276 atoms): 84 s on one H200.", "RPBE single points of the grains' perfect crystals, in our DFT code (1 atoms): 10 s on one H200.", "r²SCAN single point of the bicrystal, in our DFT code (274 atoms): 152 s on one H200.", "PBEsol single point of the bicrystal, in our DFT code (274 atoms): 77 s on one H200.", "RPBE single point of the bicrystal, in our DFT code (274 atoms): 82 s on one H200.", "r²SCAN transmission in our DFT code, 3 runs (410 to 411 atoms): 465 to 498 s each on one H200.", "PBEsol transmission in our DFT code, 2 runs (410 to 411 atoms): 426 to 430 s each on one H200.", "LAK transmission in our DFT code, 2 runs (410 to 411 atoms): 513 to 539 s each on one H200.", "r²SCAN relaxation of the boundary with its guests taken out again, in our DFT code (274 atoms): 19 s on one H200."]}